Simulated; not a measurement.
{"formula": "CaPtSbO6", "space_group": "P-31c", "property": "Mössbauer parameters", "of": {"nucleus": "121Sb"}, "method": {"name": "r²SCAN", "program": "dft", "known_error": "In our tests its isomer shifts missed 16 measured ones by 0.5 mm/s on average, and its quadrupole couplings missed 83 measured ones of various elements, three of them Sb's, by 10% in the median."}, "notes": ["The parameters are for atoms at rest. Velocities are for the γ ray of 37.13 keV. The coupling is eQVzz, for the ground level's tabulated quadrupole moment Q of −543 mb (Stone, IAEA, INDC(NDS)-0833, 2021).", "The hyperfine field rests on the calculated magnetic order, leaves out its orbital and dipolar parts, and isn't given as a value. At Sb in Pd₂MnSb it was 15% too large (Phys. Rev. C 13, OSTI 7362589).", "The isomer shift is against InSb, from the density at the nucleus by a straight line that is fitted to the measured shifts of 16 sites. In our tests that line put InSb itself at +0.47 mm/s, and not at zero. How well it ranks similar crystals hasn't been tested.", "Spin–orbit coupling is left out, which can move the gradients at and beside Pt and Sb. In our tests it moved some heavy elements' by next to nothing, and Bi's in Bi₂Se₃ by over half.", "The gradients are those of the magnetic state, whose order, uneven filling of the orbitals or slight distortion can give a site a gradient or an asymmetry that the structure's symmetry forbids.", "The remaining notes are on the crystal's structure and ground state.", "Without a U, r²SCAN can turn an insulating oxide or halide with moments into a metal.", "r²SCAN can give a metal moments that are too large, or that the real one lacks, and can choose the wrong order."], "caution": "The crystal's structure or ground state is in some doubt; see the notes after the results.", "structure": {"cell": {"a": 5.244, "c": 9.932}, "sites": [["Ca", "2b", 0, 0, 0], ["Pt", "2c", "1/3", "2/3", 0.25], ["Sb", "2d", "2/3", "1/3", 0.25], ["O", "12i", 0.0025, 0.3634, 0.1423]], "relaxed_in": "r²SCAN", "starting_structure": "a calculated one from the Alexandria database"}, "values": {"sites": {"Sb": {"isomer_shift_mm_per_s": 6.8, "quadrupole_coupling_mm_per_s": -3.26, "Vzz_1e21_V_per_m2": 7.42, "asymmetry": 0, "Vzz_axis": "along c", "contact_hyperfine_field_T": null}}}, "ground_state": {"method": "r²SCAN", "program": "dft", "energy_above_hull_meV_per_atom": 59, "magnetic_order": "ferromagnetic"}, "notes_on_the_results": {"notes": ["At Sb the calculation gives a contact hyperfine field of −9.6 T, counted as positive along the crystal's net spin moment.", "By Löwdin's projections, Sb's valence shell holds 1.04 s and 1.75 p electrons, of which the p orbital along the axis of Vzz holds 0.56 electrons, and the two across it 0.60 each on average. These counts move charge from anions to cations, so they compare only between sites with like neighbours, and to about 0.03 electron. In our tests an imbalance of under 0.2 electron followed the gradient poorly. In a few test crystals an s electron was worth about −19 mm/s of shift, and a p electron +1.", "The remaining notes are on the crystal's structure and ground state.", "The Pt ions lie on a symmetry axis and, by a rough count from the net moment, may have their d level partly filled. Uniform strains that split it led to no clearly lower state, but no run started from a Jahn–Teller distortion that alternates from ion to ion. So r²SCAN could have missed a gap that needs such a distortion, or an order of the orbitals or charges.", "Spin–orbit coupling takes the ground state's density of states at the Fermi level from 0.49 to 0.60 per eV per atom."]}, "run_times": {"this_property": ["r²SCAN single point with electric field gradients, 2 runs (18 atoms, spin-polarised): 17 s (500 k-points) and 44 s (1,008 k-points) on 16 vCPUs (AMD EPYC).", "r²SCAN single point (18 atoms, 600 k-points, spin-polarised): 35 s on 16 vCPUs (AMD EPYC).", "Together these used 26 vCPU-minutes."]}}